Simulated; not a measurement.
{"formula": "Y2Sc2C2N", "space_group": "C2/m", "property": "plasma frequency and Fermi velocity", "method": {"name": "r²SCAN", "program": "The DFT code and BoltzTraP2 26.3.1", "known_error": "In our tests on 28 metals, its plasma frequencies missed the measured ones by 13% in the median and were mostly too high, most of all in the magnets Fe and FeSn, at 1.7 and 2.6 times the measured."}, "notes": ["BoltzTraP2 interpolated the bands from 1334 irreducible k-points. The sums over the Fermi surface are at 300 K, without spin–orbit coupling. The plasma frequency is Drude's, unscreened. All electrons are taken to have one mean free path λ, which isn't calculated. Correlations that make electrons heavier are left out.", "These are the figures of the magnetic order that is given, and can change much with that order.", "The remaining notes are on the crystal's structure and ground state.", "r²SCAN can give a metal moments that are too large, or that the real one lacks, and can choose the wrong order."], "caution": "Some of these results are doubtful; see the notes after them.", "values": {"plasma_frequency_eV": 1.23, "rms_fermi_velocity_1e5_m_per_s": 3.24, "resistivity_times_mean_free_path_1e-16_ohm_m2": 111, "lowest_plasma_frequency_eV": 0.96, "highest_plasma_frequency_eV": 1.43, "resistivity_times_mean_free_path_along_best_axis_1e-16_ohm_m2": 85.0, "resistivity_times_mean_free_path_along_worst_axis_1e-16_ohm_m2": 170, "spin_polarisation_of_current_percent": 56}, "structure": {"cell": {"a": 12.072, "b": 3.545, "c": 5.793, "beta": 111.81}, "sites": [["Y", "4i", 0.3757, 0, 0.7038], ["Sc", "4i", 0.1423, 0, 0.8468], ["C", "4i", 0.2744, 0, 0.2534], ["N", "2a", 0, 0, 0]], "relaxed_in": "r²SCAN", "starting_structure": "a calculated one from the Alexandria database"}, "ground_state": {"method": "r²SCAN", "program": "dft", "energy_above_hull_meV_per_atom": 95, "magnetic_order": "ferromagnetic", "kind_of_order_is_decided_in_this_method": false}, "notes_on_the_results": {"notes": ["The plasma frequency is 1.43 eV at 4° from the normal to the bc plane, 1.25 along b and 0.96 at 4° from c, with a root mean square of 1.23.", "The resistivity times λ is 85.0 × 10⁻¹⁶ Ω m² at 5° from the normal to the bc plane, 106 along b and 170 at 5° from c, with a harmonic mean of 111.", "The mean plasma frequency is 1.09 eV for the majority spin and 0.57 eV for the minority spin, which add in squares. In these sums the two spins have 0.06 and 0.03 states per eV and atom, with root-mean-square velocities of 3.42 and 2.78 × 10⁵ m/s. With one relaxation time, the current's spin polarisation is 56%, in favour of the majority spin.", "In this method it has few carriers, whose number rests on a slight overlap of the bands, so these figures are only rough.", "The remaining notes are on the crystal's structure and ground state.", "The magnetic order is undecided, since a rougher run with opposed spins, which are slight within the atomic spheres, ended near or below parallel spins and wasn't followed up."]}, "run_times": {"this_property": ["r²SCAN single point with band energies, 5 runs (7 atoms, 972 k-points, spin-polarised): from 14 s (bands at 176 k-points) to 40 s (bands at 1,334 k-points) on 16 vCPUs (Intel Xeon), summing to 2.4 min.", "BoltzTraP2, band interpolation and Boltzmann transport, 3 runs (7 atoms, 5 bands): from 3 s (176 irreducible k-points) to 8 s (1,334 irreducible k-points) on 4 vCPUs (AMD EPYC), summing to 15 s.", "Together these used 40 vCPU-minutes."]}}